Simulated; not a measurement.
{"step": "CO* → C* + O*", "face": "CsCl-type RuSi(110)", "about": "Part of a network of reactions for the thermal atomic layer deposition of RuSi on itself. The slab was cut from the crystal at rev-vdW-DF2's lattice (a = 2.931 Å), and is 6.3 Å thick, with its lowest 50% of atoms held and Ru and Si outermost. In rev-vdW-DF2 it had the lowest surface energy of 8 endings of 5 low-index faces that aren't polar, each in its smallest cell, at chemical potentials midway between those of the film's equilibria with its two neighbouring solids. In rev-vdW-DF2's tests of this slab with Cl, CO and an adatom, a finer k-mesh than the energies' moved an energy of adsorption by up to 0.03 eV (1.5%), a wider cell (where the site was the same) by 0.02 eV (1.1%), and more held layers by 0.04 eV (2.2%), where the percentages are of those energies' mean size. The film is taken to be this form of the crystal, though it may grow in another, or be amorphous.", "method": "Plane-wave PAW DFT in our DFT code. rev-vdW-DF2 made the structures and vibrations, from starts that learned potentials proposed, and r²SCAN+rVV10, optB88-vdW and RPBE are single points on those structures. optB88-vdW is close kin to rev-vdW-DF2, so their agreement shows little, and RPBE has no dispersion, so it binds large fragments too weakly. A star marks what is adsorbed. Each fragment is alone in its cell on a clean face, where a film that grows is crowded and rough. Energies are electronic, with no zero-point energy unless they say so. The slab is Ru32Si32, with its lowest 32 atoms held, in a cell of 0.97 nm² by 22.5 Å, with a dipole correction. Its k-mesh is 2×2 shifted for structures and 3×3 for energies, which are extrapolated from a Gaussian smearing of 0.2 eV. Each energy had a search for lower electronic states. rev-vdW-DF2's also tested for a magnet, and the other methods have spin only where it found one. Wavenumbers are with the slab held still, so by the reduced mass the stretch of a bond to one of its atoms is too low, by up to about half where that atom is much the lighter. Reactants and products are each at their lowest found, and apart, from runs that aren't among those timed here. Free molecules and solids were relaxed in rev-vdW-DF2 too, in cells and meshes of their own, and each method has one cutoff for them and the slab. Atoms count as bonded within 1.22 times the sum of their covalent radii plus 0.1 Å, and hollows of different stacking aren't told apart.", "search": "The learned potential PET-MAD began 18 scans and 40 guesses with the bonds half made, and refined the lowest, which it also tried at 24 other places. Another learned potential climbed from 32 copies of the lowest tops. DFT tried 2 of the lowest paths, and a lower one may exist. Moves between sites and conformers are taken to be faster than the step. One calculator jumped between all these structures, which is the likely cause of any warning on its trajectory's energy.", "known_errors": ["Against 15 barriers of small molecules on Ru, Rh, Ir and NiAl, derived from measurements (three are those of functionals that match molecular beams, one of them RPBE), the mean absolute error was 0.41 eV (46% of the mean size) in rev-vdW-DF2, 0.50 (55%) in r²SCAN+rVV10, 0.35 (39%) in optB88-vdW and 0.16 (18%) in RPBE. On average rev-vdW-DF2 put the 7 from the gas 0.56 eV (77%) too low, the 5 splittings on the surface 0.29 eV (31%) too low and the 3 recombinations 0.28 eV (22%) too high. In rev-vdW-DF2, 29 differences between them of over 0.2 eV (0.87 on average) were 58% off, and 86% had the right sign. So rev-vdW-DF2 missed our pass mark (0.2 eV and 25%, with differences under 50% off and 85% right in sign). RPBE met it. Trends between faces are barely tested. No measured case had a halogen, a precursor or a large ligand, or was on Mo or a silicide.", "A random 162 steps were searched again on PET-MAD alone, about three times as hard and from another seed. In rev-vdW-DF2 its top was over 0.1 eV lower (about 14% of a typical barrier) in 24, and that much higher in 11. Only 10 of the lower ones were converged saddles that lead to the products, and those were at most 0.5 eV lower.", "As a test of the program alone, VASP made r²SCAN+rVV10 single points on the same structures for 1099 steps of smaller fragments without spin. Its barriers differed from our DFT code's by a mean 0.004 eV (0.6% of their mean size), and by at most 0.03."], "outcome": "The top is a saddle that was converged on DFT's forces, with a negative curvature along its mode. DFT relaxations from its two sides gave the structures before and after it. Those could stop at 0.05 eV/Å, so either may be a shelf and no true minimum.", "top_above_the_reactants_eV": {"rev-vdW-DF2": 2.82, "r²SCAN+rVV10": 2.87, "optB88-vdW": 2.78, "RPBE": 3.33, "range": "0.55 eV, 19% of their mean size (0.09 eV without RPBE)"}, "top_above_the_free_molecule_eV": {"rev-vdW-DF2": 1.05, "r²SCAN+rVV10": 0.99, "optB88-vdW": 1.06, "RPBE": 1.93, "range": "0.94 eV, 75% of their mean size (0.07 eV without RPBE)", "signs": "agree"}, "reaction_energy_eV": {"rev-vdW-DF2": 0.97, "r²SCAN+rVV10": 0.8, "optB88-vdW": 0.95, "RPBE": 1.68, "range": "0.88 eV, 80% of their mean size (0.17 eV without RPBE)", "signs": "agree"}, "rates": {"about": "By transition-state theory, at kT/h over the highest in free energy of the top and the two sides, with no tunnelling, diffusion or count of equivalent paths. Where two fragments meet, a constant is per site, and is to be multiplied by both coverages. The adsorbate's atoms vibrate harmonically on a rigid slab, with imaginary modes and those under 50 cm⁻¹ raised to that, which understates the entropy of what is loosely bound.", "°C": [200, 300, 400], "forward": {"rev-vdW-DF2_zero_point_change_to_the_top_eV": -0.07, "rev-vdW-DF2_prefactor_over_the_top_at_300_°C_per_s": "8.2e+11", "log10_rate_constant_per_s": {"rev-vdW-DF2": [-17.4, -12.3, -8.6], "r²SCAN+rVV10": [-17.9, -12.6, -9.0], "optB88-vdW": [-16.9, -11.9, -8.3], "RPBE": [-22.9, -16.8, -12.5], "range": [6.0, 4.9, 4.2], "range_without_RPBE": [1.0, 0.7, 0.7]}}, "backward": {"rev-vdW-DF2_zero_point_change_to_the_top_eV": -0.05, "rev-vdW-DF2_prefactor_over_the_top_at_300_°C_per_s": "1.4e+13", "log10_rate_constant_per_s": {"rev-vdW-DF2": [-6.1, -2.7, -0.3], "r²SCAN+rVV10": [-8.4, -4.6, -1.9], "optB88-vdW": [-5.9, -2.5, -0.1], "RPBE": [-4.0, -1.0, 1.2], "range": [4.4, 3.6, 3.1], "range_without_RPBE": [2.5, 2.1, 1.8]}}, "from_the_gas": {"about": "Of an ideal gas that is trapped at every collision, and then either leaves or takes this step, on 15 sites a nm².", "collisions_per_site_and_s_at_10_Pa": [15000.0, 14000.0, 13000.0], "log10_chance_per_collision": {"rev-vdW-DF2": [-15.1, -13.1, -11.6], "r²SCAN+rVV10": [-14.4, -12.5, -11.2], "optB88-vdW": [-15.2, -13.1, -11.7], "RPBE": [-24.5, -20.8, -18.2], "range": [10.1, 8.3, 7.0], "range_without_RPBE": [0.8, 0.6, 0.5]}}}, "in_rev-vdW-DF2": {"apart": {"CO*": "C to 1 Ru", "C*": "C to 3 Ru and 2 Si", "O*": "O to 2 Ru and 1 Si"}, "along_the_path": {"before": {"eV_against_the_top_on_the_structures_mesh": -0.33, "parting_C1–O2_Å": 1.41, "bonded": "C to 3 Ru and 2 Si; O to 1 Ru and 1 Si"}, "top": {"eV_against_the_top_on_the_structures_mesh": 0.0, "parting_C1–O2_Å": 1.84, "bonded": "C to 3 Ru and 2 Si; O to 1 Ru and 1 Si"}, "after": {"eV_against_the_top_on_the_structures_mesh": -1.65, "parting_C1–O2_Å": 2.91, "bonded": "C to 3 Ru and 2 Si; O to 1 Ru and 1 Si"}}, "at_the_top": {"bonds_to_the_slab_Å": {"C1–Si(s)": [1.85, 1.98], "C1–Ru(s)": [2.11, 2.16, 2.18], "O2–Si(s)": [1.69], "O2–Ru(s)": [2.38]}, "bader_charge_e": -2.41, "bader_charges_e": {"C1": -1.32, "O2": -1.09}, "work_function_eV": {"clean": 5.14, "with_it": 5.3}, "d_band_centre_of_the_bonded_atoms_when_clean_eV": -1.43, "largest_move_of_a_slab_atom_Å": 0.57, "wavenumbers_cm-1": "343i 187 253 492 603 692", "structure_Å": "C1 0.00 0.00 -0.02; O2 -0.03 0.97 1.54; Ru(s) 0.04 0.09 -2.20; Si(s) 1.11 1.57 0.44; Si(s) -1.07 -1.49 0.20; Ru(s) -1.66 1.38 -0.15; Ru(s) 1.76 -1.15 -0.18"}}, "notes": ["No barrier was sought between the gas and its adsorbed state."], "run_times": ["a search for a fragment's poses with the learned potential PET-MAD (66 atoms): 169 s on 16 vCPUs (AMD EPYC).", "a search for a step's saddles with the learned potential PET-MAD (66 atoms): 989 s on 16 vCPUs (AMD EPYC).", "rev-vdW-DF2 search for a saddle and its ends in our DFT code, with the learned potential PET-MAD choosing the steps (66 atoms): 482 s on 16 vCPUs (AMD EPYC).", "rev-vdW-DF2 relaxation of a slab in our DFT code (64 atoms): 22 s on 16 vCPUs (AMD EPYC).", "rev-vdW-DF2 single point on a slab in our DFT code, with a search for lower electronic states, 3 runs (64 to 66 atoms): 13 to 202 s each on 16 vCPUs (AMD EPYC).", "r²SCAN+rVV10 single point on a slab in our DFT code, with a search for lower electronic states, 2 runs (64 to 66 atoms): 57 to 112 s each on 16 vCPUs (AMD EPYC).", "optB88-vdW single point on a slab in our DFT code, with a search for lower electronic states, 2 runs (64 to 66 atoms): 25 to 30 s each on 16 vCPUs (AMD EPYC).", "RPBE single point on a slab in our DFT code, with a search for lower electronic states, 2 runs (64 to 66 atoms): 15 to 32 s each on 16 vCPUs (AMD EPYC).", "searches for saddles and their ends with a learned potential, and not DFT (66 atoms): 18 s on one shared H100.", "rev-vdW-DF2 force constants of an adsorbate by finite differences in our DFT code (66 atoms): 154 s on 16 vCPUs (AMD EPYC)."]}